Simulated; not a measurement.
{"formula": "CsZn2PuBr8", "space_group": "R-3", "property": "magnetic ground state among collinear orders", "method": {"name": "r²SCAN+rVV10", "program": "dft", "known_error": "On compounds of Ce, Yb and the actinides in our tests, it told rightly whether a magnet has a net moment or is an antiferromagnet in 29 of 41, and gave moments to 30 of 43 that have no magnetic order."}, "notes": ["The moments are spins alone, and a site's is that within a sphere whose radius is about 0.4 of its atom's shortest bond.", "The values with spin–orbit coupling rest on a further run, with no atom moved and the spins started along c. All the others leave it out. A small change in an actinide's spin doesn't show that the coupling matters little.", "A partly filled 5f shell has several states in r²SCAN, and a calculation can end in one that is up to 0.1 eV per atom above the lowest, with another gap and another ranking of the magnetic orders.", "The moments on plutonium are the spins alone, without the orbital moment, which opposes the spin and is usually as large or larger. The real moments on plutonium, and their order, may be quite different, or they may vanish. With five 5f electrons plutonium's real moment is about 1 μB at most, and with six it is zero, so a larger spin here doesn't mean a larger real moment.", "r²SCAN puts the filled 5f levels of plutonium too high and the empty ones too low, so the real gap may be much wider than r²SCAN's, as it was by 1.5 to 2 eV in our tests of three dioxides.", "With spin–orbit coupling a gap in r²SCAN+rVV10 is usually too narrow, so it needn't be nearer the real one than the gap without."], "caution": "Some of these results are doubtful; see the notes after them.", "values": {"magnetic_order": "ferromagnetic", "kind_of_order_is_decided_in_this_method": false, "net_moment_μB_per_formula_unit": 5.0, "magnetisation_T": 0.15, "site_moments_μB": {"Pu": 4.81}, "with_spin_orbit": {"sizes_of_spin_moments_μB": {"Pu": 4.65}, "net_spin_moment_μB_per_formula_unit": 4.86}, "without_it_on_the_same_k_points": {"sizes_of_spin_moments_μB": {"Pu": 4.81}, "net_spin_moment_μB_per_formula_unit": 5.0}, "list_of_orders_from_another_structure_or_filling": [{"order": "spins opposed in 2/3 of the Pu–Pu pairs at 6.73 Å and 1/3 at 10.64 Å", "energy_meV_per_magnetic_atom": -16.7}, {"order": "spins opposed in 2/3 of the Pu–Pu pairs at 6.73 Å and 2/3 at 10.64 Å", "energy_meV_per_magnetic_atom": -16.7}, {"order": "spins opposed in none of the Pu–Pu pairs at 6.73 Å and all at 10.64 Å", "energy_meV_per_magnetic_atom": 0.0}, {"order": "parallel spins", "energy_meV_per_magnetic_atom": 0}]}, "structure": {"cell": {"a": 6.772, "c": 29.365}, "sites": [["Cs", "3a", 0, 0, 0], ["Zn", "6c", 0, 0, 0.2541], ["Pu", "3b", 0, 0, 0.5], ["Br", "6c", 0, 0, 0.3331], ["Br", "18f", -0.0066, 0.3156, 0.1096]], "relaxed_in": "r²SCAN+rVV10", "starting_structure": "a calculated one from the Alexandria database"}, "ground_state": {"method": "r²SCAN+rVV10", "program": "dft", "energy_above_hull_meV_per_atom": 36}, "notes_on_the_results": {"notes": ["By their coarse meshes of k-points, the list's energies can be several meV off.", "The runs in the list of orders had another structure, spin state or filling of the orbitals than the ground state, so their energies don't measure the coupling of its spins.", "The crystal's relaxation moved far from the starting structure.", "The magnetic order is undecided, since the lowest states are too close to rank with confidence. One of them has opposed spins and no net moment, and the values are for another.", "This is the lowest state found from seven collinear starts. The list's distances and energies, per Pu, are from rougher runs with fewer k-points, on the structure to which parallel spins first relaxed. With the two compared states relaxed and with the full k-points, the best other state lies 0.1 meV per Pu higher.", "Parallel spins gain 25 meV per Pu by a distortion that changes the crystal's symmetry, to which an opposed order led, and the comparison allows for that. Much of that gain may come from another filling of the f orbitals, and not from the atoms' moves.", "A distortion to a lower symmetry strains the crystal by up to 0.3%, which is averaged out in the structure that is given. Before that averaging, Pu has 6 Br (4 at 2.87 and 2 at 2.89 Å)."]}}